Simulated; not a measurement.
{"formula": "CuInW2O8", "space_group": "C2/c", "property": "point defect", "of": {"defect": "Gd on In's site"}, "method": {"name": "DD-RSH-CAM supercell at one k-point, with the atoms held where r²SCAN left them after a search in PBEsol, and corrected for its size, with the 4f electrons of Gd held in the core, as many as Gd³⁺ has", "program": "VASP 6.6.1, with our DFT code for the band gap and the permittivities, and pydefect 0.10.1 for the correction", "known_error": "This sort of defect wasn't checked systematically, but donors' levels deeper than 0.1 eV were 0.4 eV from measured ones on average, and anion vacancies' 0.2 eV; any level at which the 4f shell of Gd gains or loses an electron is missing, and so is any charge that needs one."}, "notes": ["Charges from +2 to −2 were calculated, in a supercell of 96 atoms whose images lie 9.9 Å apart. There, at one mean-value k-point, away from Γ, VASP relaxed 15 defect structures with PBEsol, and then, with r²SCAN, the best at each charge that the defect held. A relaxation stops, often at its first step in the second functional, once it is predicted to gain under 4 meV more in the first or 8 meV in the second, and that gain is counted. One that runs out of steps may have up to 50 meV left. The size correction (after Kumagai and Oba) uses a static permittivity of 14 to 22 by axis.", "The 4f electrons of Gd are held in the core, so any band edge, level or trapping that they would bring is left out.", "An electron that might trap itself beside it wasn't sought. Only the nearest neighbours are listed, so longer bonds may be left out.", "The remaining notes are on the crystal's structure and ground state.", "r²SCAN puts Cu's and Ag's filled d levels too high, so such a compound's gap is typically 0.8 to 1.5 eV too narrow, and can close."], "values": {"host_band_gap_eV": 2.51, "stable_charges": [0], "transition_levels": []}, "structure": {"cell": {"a": 9.583, "b": 11.667, "c": 4.97, "beta": 91.46}, "sites": [["Cu", "4e", 0, 0.1554, 0.25], ["In", "4e", 0, 0.6619, 0.25], ["W", "8f", 0.2412, 0.0883, 0.7474], ["O", "8f", 0.1187, 0.1877, 0.5963], ["O", "8f", 0.1292, 0.3178, 0.1024], ["O", "8f", 0.1454, 0.4474, 0.5618], ["O", "8f", 0.1419, 0.0502, 0.0563]], "relaxed_in": "r²SCAN", "starting_structure": "a measured one from the Crystallography Open Database"}, "ground_state": {"method": "r²SCAN", "program": "our DFT code", "energy_above_hull_meV_per_atom": 0, "magnetic_order": "none"}, "notes_on_the_results": {"notes": ["VASP then ran DD-RSH-CAM on one of the defect's structures and on the perfect cell, with the atoms held. Those are the states that were stable in r²SCAN or might become so, and the hybrid hasn't tested any other charge. The valence-band top is the perfect cell's highest level, moved by r²SCAN's step from its k-point to the true top, and the gap of 2.5 eV is DD-RSH-CAM's by our DFT code. These values leave out spin–orbit coupling, which hardly changes the ground state's gap. DD-RSH-CAM's share of exact exchange falls from 100% at short range to 13% at long range, which is the inverse of the crystal's electronic permittivity, and is half way between at 0.4 Å. Where a band edge is made of d levels whose shell isn't full, DD-RSH-CAM's gap can be far too wide: by 1 to 3 eV in the monoxides from MnO to NiO (Liu et al., 2020, J. Phys.: Condens. Matter 32, 015502). In our tests it is 0.7 eV too wide in TiO₂, whose shell is empty, and in LiCoO₂, whose cobalt has no moment, it is 6.5 eV where HSE06 gives 4.2. In our tests DD-RSH-CAM gives Cu₂O its measured gap, but makes those of CuCl, CuBr and CuI 0.5 to 0.8 eV too wide.", "The defect is neutral at every Fermi level, with no level found in the gap. No positive state was found to be stable in the gap. No negative state was found to be stable in the gap.", "Counting from the valence-band top, the study from r²SCAN's energies, in HSE06's gap of 1.7 eV, has no level in the gap.", "At a charge of 0, it has 6 O at 2.20 to 2.37 Å, where In had 6 O at 2.12 to 2.24 Å."]}, "run_times": {"this_property": ["Our DFT code, r²SCAN DFPT permittivity and Born charges with their ground state (24 atoms, 80 k-points, further k-points of its own for the field's response): 4.1 min on 16 vCPUs (AMD EPYC).", "Our DFT code, RPA@r²SCAN dielectric matrix at one q-point with its ground state (24 atoms, 2 k-points, 1,159 empty bands, 150 eV screening cutoff): 29 s on 16 vCPUs (AMD EPYC).", "Our DFT code, DD-RSH-CAM single point (24 atoms, 54 k-points): 3.2 min on 16 vCPUs (AMD EPYC).", "Our DFT code, DD-RSH-CAM's screened stand-in single point with band energies (24 atoms, 54 k-points, bands at 4 k-points): 5.0 min on 16 vCPUs (AMD EPYC).", "Our DFT code, r²SCAN single point (24 atoms, 36 k-points): 14 s on 4 vCPUs (AMD EPYC).", "Our DFT code, HSE06 single point with band energies (24 atoms, 54 k-points, bands at 4 k-points): 4.3 min on 16 vCPUs (AMD EPYC).", "Our DFT code, r²SCAN single point with band energies (24 atoms, 90 k-points, bands at 4 k-points): 10 s on 16 vCPUs (AMD EPYC).", "Our DFT code, r²SCAN DFPT Γ-point phonons, permittivity and Born charges with their ground state (24 atoms, 80 k-points, further k-points of its own for the field's response): 4.9 min on 16 vCPUs (AMD EPYC).", "pydefect, finite-size charge corrections, 12 runs: 2 to 3 s each on 4 vCPUs (Intel Xeon), summing to 25 s.", "Its runs, timed or not, include those on the perfect crystal, and the semilocal search for the defect's structures."]}}